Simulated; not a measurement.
{"formula": "MnFe6Ga", "space_group": "P-6m2", "property": "surface energy and work function", "of": {"face": "(1 0 -1 1)", "terminations": ["2 Fe, with 2 Fe at 0.56 Å and FeGa at 1.58 Å beneath it as cut", "MnFe, with FeGa at 0.46 Å beneath it as cut"]}, "method": {"name": "r²SCAN on a slab", "program": "dft", "known_error": "In our r²SCAN tests on four faces of Fe and Ni, work functions were 0.25 to 1.0 eV too low, and Fe's mean surface energy matched measurement; other magnets' are untested."}, "notes": ["The slab was started in the crystal's magnetic order, and no other was tried at the face.", "The surface stress is rough: in our test on one face of a metal, it went from 0.8 to 1.9 N/m with the mesh and the thickness.", "The moments are sizes, for each element's outermost atoms, however deep those lie. Each is within a sphere whose radius is about 0.4 of its atom's shortest bond, so a change in that bond at the face changes the value by that alone.", "The slab's two sides differ, so its energy and stress are their means, and any pair of numbers is in the order of the terminations.", "The slab is bare and stoichiometric. A learned potential (PET-OMat) chose its cut and starting positions, from which r²SCAN relaxed it, with its middle held. A reconstruction may have been missed, and no other thickness was tried.", "The remaining notes are on the crystal's structure and ground state.", "r²SCAN puts the magnetic metals Cr, Fe and Co too low in energy beside many of their compounds, so one that has been made can seem unstable, most of all where that element is among its competing phases.", "r²SCAN can give a metal moments that are too large, or that the real one lacks, and can choose the wrong order."], "values": {"mean_surface_energy_J_per_m2": 2.16, "work_function_eV": [4.13, 4.06], "mean_tensile_surface_stress_averaged_over_directions_N_per_m": 0.9, "outer_atoms_move_out_from_slab_middle_A": [{"Fe": -0.15}, {"Fe": -0.24, "Mn": 0.08}], "moment_within_spheres_of_topmost_atoms_μB": [{"Fe": 2.95, "Mn": 3.8}, {"Fe": 2.67, "Mn": 4.26}], "their_moment_within_spheres_in_the_crystal_μB": [{"Fe": 2.49, "Mn": 3.91}, {"Fe": 2.5, "Mn": 3.91}]}, "structure": {"cell": {"a": 5.169, "c": 4.194}, "sites": [["Mn", "1a", 0, 0, 0], ["Fe", "3j", 0.5074, 0.4926, 0], ["Fe", "3k", 0.8249, 0.1751, 0.5], ["Ga", "1d", "1/3", "2/3", 0.5]], "relaxed_in": "r²SCAN", "starting_structure": "a calculated one from the Alexandria database", "slab": {"atoms": 32, "thickness_A": 12.2, "surface_cell": {"a": 5.17, "b": 6.66, "gamma": 67.2}}}, "ground_state": {"method": "r²SCAN", "program": "dft", "energy_above_hull_meV_per_atom": 118, "magnetic_order": "ferrimagnetic"}, "notes_on_the_results": {"notes": ["The cut breaks 31.5 Fe–Fe (2.45 to 2.70 Å), 15.8 Fe–Ga (2.59 to 2.61 Å) and 15.8 Mn–Fe (2.59 to 2.62 Å) bonds per nm², for the two new faces together.", "Another cut of this face gives 2.17 J/m², as the mean of its two sides."]}, "run_times": {"this_property": ["The learned potential PET-OMat, first guess at the structure, which DFT may not use (8 atoms): 9 s on 4 vCPUs (Intel Xeon).", "The learned potential PET-OMat, screening and relaxations of candidate slabs, 3 runs (at most 96 atoms): from 21 s (1 face) to 1.7 min (12 faces) on 16 vCPUs, summing to 3.0 min.", "r²SCAN relaxation in a fixed cell (24 atoms, 63 k-points, spin-polarised, cell with vacuum, 6 steps): 7.2 min on 4 vCPUs (Intel Xeon Platinum 8488C).", "r²SCAN single point (24 atoms, 143 k-points, spin-polarised, cell with vacuum): 46 s on 16 vCPUs (AMD EPYC).", "r²SCAN single point, 2 runs (8 atoms, spin-polarised): 40 s (1,936 k-points) and 4.8 min (2,145 k-points) on 4 vCPUs.", "r²SCAN relaxation in a fixed cell, 3 runs (spin-polarised, cell with vacuum): from 73 s (24 atoms, 49 k-points, 7 steps) to 13 min (64 atoms, 21 k-points, 6 steps) on 16 vCPUs (Intel Xeon), summing to 19 min.", "r²SCAN single point, 5 runs (spin-polarised): from 61 s (24 atoms, 121 k-points, cell with vacuum) to 9.0 min (64 atoms, 55 k-points, cell with vacuum) on 16 vCPUs, summing to 16 min.", "Together these used 11 vCPU-hours.", "These runs were for 4 cuts of its faces together."]}}